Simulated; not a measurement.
{"title": "A matched pair for the selective deposition of Ru: Ru(PhEt)(Et-chd), with aniline as the inhibitor, on TiN(100) and on Si₃N₄", "precursor": "Ru(PhEt)(Et-chd) [(1-ethyl-1,4-cyclohexadiene)(ethylbenzene)ruthenium]", "inhibitor": "aniline", "co-reactant": "H₂ [hydrogen]", "series": ["Selective deposition: each precursor, after aniline, on two surfaces. The first is bare TiN(100), and the second is amorphous Si₃N₄ with 4.3 NH₂ and 4.3 NH per nm²", "Selective deposition: Ru(PhEt)(Et-chd) [(1-ethyl-1,4-cyclohexadiene)(ethylbenzene)ruthenium], after each inhibitor, on two surfaces. The first is bare TiN(100), and the second is amorphous Si₃N₄ with 4.3 NH₂ and 4.3 NH per nm²"], "method": "Plane-wave PAW DFT, on periodic slabs. Learned potentials quenched any glass and proposed the poses and paths, and r²SCAN+rVV10 refined the lowest, so it gives the structures, bond lengths and charges. The other functionals' energies are single points on those structures, with hybrids only where the slab has a gap. A lower pose or path may exist, and only a few sorts of first reaction were searched. On a layer those were up to three sorts at what is left of the surface, and one attack on the inhibitor.", "known_errors": "Such calculations failed our test of whether they predict a measured selectivity. A kinetic rule, which we fixed beforehand, turned their energies into a call of growth on one surface, on the other, or with no selectivity. It was right for 22 of 50 published cases (44%), where always saying “no selectivity” is right for 25. Of the 25 selective cases it got 6 and had 3 backwards, and it called 9 of the other 25 selective. Where all the functionals agreed it was right for 19 of 38. On 24 further cases it got 11, as does that same guess. This tests the slabs, the energies and that rule together, and says nothing of any one energy's accuracy. The simpler comparisons of rates that are given here weren't tested themselves, and neither they nor the methods' agreement should be read as a forecast of whether or where a film grows. Each surface is one small, ideal patch, which is taken to stay as it is. A rate is that of the most reactive site that was found, however scarce, so a face with few such sites can seem as reactive as one with many. Steps, grain boundaries, dirt, later reactions, the precursor's decomposition in the gas and the growth of nuclei are left out, so a ratio of first steps' rates isn't a film's selectivity. This method's transition states missed our check against measurements: r²SCAN+rVV10 put 18 of 19, mostly of small molecules on silicon and metals, lower against the gas than experiments do, and was off by 0.38 eV on average (76% of their mean size, or 3.7 decades in a rate at 250 °C), and rev-vdW-DF2 by 0.30 eV (59%). A second check judged r²SCAN+rVV10's mean errors by pass marks that we fixed beforehand. Its measurements are mostly of small molecules, and its desorptions mostly of weakly bound ones, near 200 K. The 55 free-energy barriers to desorption from metals were 22% off, mostly too high, which passes, but is no better than guessing one value for all (rev-vdW-DF2 was 30% off, mostly too low, and misses). Without Au and Ag r²SCAN+rVV10's error is 32%, which would miss. The 31 on bare oxides and graphite were 18% off, which passes (rev-vdW-DF2 was 29% off, and misses). The 20 prefactors of desorption were 1.5 decades off, mostly too high, which only just passes, but is no better than guessing one value for all. The 16 free-energy barriers to a first reaction on metals were 26% off, mostly too low, which misses (rev-vdW-DF2 was 26% off, mostly too low, and misses). The 14 free-energy barriers to a layer's decomposition on metals were 51% off, mostly too high, which misses, and is no better than guessing one value for all (rev-vdW-DF2 was 50% off, and misses). The worst was four times too high, in a perfect layer that left its fragments no free site, and 3 more layers gave no value. The 10 chances that a precursor reacts at a collision were 4.2 decades off, too high in 8, which misses, and is no better than guessing one value for all (rev-vdW-DF2 was 4.0 decades off, too high in 8, and misses). About half of those references are our estimates from the dose that saturates a face, whereas the calculation is for its best site. The 12 chances that H₂ or CH₄ reacts at a collision with a metal were 1.6 decades off, too high in 12, which passes (rev-vdW-DF2 was 1.0 decades off, too high in 10, and passes). The 43 full layers' densities were 27% off, which misses. On metals the outcome was right for 42 of 43 molecules that react on heating, and 18 of 27 that leave whole, which misses. Another 5 of its slowest cases hadn't ended. No rate was checked for a precursor of Mo, Ru or Hf, on a native oxide, or for any precursor on a layer. The Si₃N₄ slab isn't in its lowest form. The values here count from the slab as it was prepared, unless they say otherwise.", "definitions": "Energies are electronic ones, in eV, with no zero-point term. A binding energy, a top and a reaction energy count from the surface and the molecule apart, and are negative where they lie lower. A reaction's top is its highest saddle, or what stands in for one, and its products may lie higher still. Its barrier is that top above the whole molecule's bound state, as it's given. No barrier was searched between that state and the gas or a path's start, so the desorption barrier is taken as the binding's size. A reaction's values are those of the site where its path was followed, and its product may lie lower at another. A table of the fastest reaction's rates takes each method's own fastest at each temperature. But on a layer each reaction's way in from the gas was followed too, and gives the top where it's the harder step. A layer's loss counts from the intact layer, with any co-reactant apart. It's that of one of the better-held molecules, so a weaker one may go sooner, and the last ones later. A method that has no value for it is given r²SCAN+rVV10's in the fates. Those and the uptakes are a freshly dosed layer's, before any co-reactant. A star marks what is bound to the surface, and ·H a molecule or ligand that has taken up a hydrogen.", "rates": {"about": "Rates are by transition-state theory, from each named method's energies on r²SCAN+rVV10's structures, with a value for each temperature. The spread is the range of the methods' logarithms. rev-vdW-DF2 and optB88-vdW are close kin, so their agreement shows little. Gases are ideal, with their translation, rigid rotation, symmetry number and spin. Calculated vibrations are r²SCAN+rVV10's harmonic ones, of the whole molecule and of the surface's light atoms that it engages. A small imaginary one counts as real, and any under 50 cm⁻¹ is raised to that. Estimated vibrations come from a rule of ours, which turns a gas's rigid motions into soft vibrations and is fitted to calculated ones, so their prefactors are only typical ones. On 919 calculated states, most of them outside that fit, it misses the free energy's thermal part by 12% on average (about 13-fold in a rate at 280 °C), and by far more with bulky ligands, so it's shifted to match a like calculated state where there is one. For a bulky precursor that is bonded or reacting on an insulator's layer, that shift instead comes from fits of ours to how tightly its structure is held, made on about 4,000 calculated states. With each face left out in turn, they miss those states' thermal part by 5% on average (about threefold in a rate at 250 °C). They're less sure in the most crowded states, and at a top that is no saddle. On a conductor's layer the same fits are used, and are less sure, since they were made on insulators. They're corrected there by half of their mean miss on the clean face, for that precursor or else for others. Every site is taken to cover 0.2 nm², to match the calculated one, to ignore its neighbours and to trap each molecule that strikes it while it's empty. Desorption follows from that by detailed balance. “At once” marks a constant over kT/h, about 10¹³ s⁻¹, where this theory fails and no spread is given. A reaction's rate is how fast an unreacted site is converted for good, if that were its only reaction. A product can fall back until its by-product leaves, or until a further step uses it up, which is assumed to take a second. Only the time that a site spends unreacted is counted, so a rate can exceed that step's. A layer's group that leaves as a molecule counts as lost only once it's in the gas. An H atom that splits off an arriving molecule on a metal is assumed not to return. The rate includes the wait for a molecule, so it can't exceed the collisions, and methods that all reach that limit may still differ on the barrier. Tunnelling, other conformers and a weakly bound molecule's free gliding are left out, so the spread isn't the whole error. These are single steps on an ideal face, and not rates of growth.", "celsius": [150, 250, 350], "pressures_Pa": {"precursor": 10, "inhibitor": 100, "co-reactant": 100}}, "surfaces": {"TiN(100)": {"is": "bare TiN(100)", "work_function_eV": {"r²SCAN+rVV10": 2.79}}, "Si₃N₄": {"is": "amorphous Si₃N₄ with 4.3 NH₂ and 4.3 NH per nm²", "note": "This is one patch of 1.2 nm² of one glass, whose sites differ from each other and from other patches'. Its top has tetrahedra that share an edge, which may be unusually reactive.", "slab's_band_edges_from_the_vacuum_eV": {"r²SCAN+rVV10": {"highest_filled": -4.53, "lowest_empty": -0.76}, "HSE06-D3(BJ)": {"highest_filled": -5.15, "lowest_empty": -0.75}}}}, "precursor_on_the_clean_surfaces": {"TiN(100)": {"cell": "1.16 nm², 104 atoms before the gas, 3×3 k-points and 510 eV", "doubts": ["Some of these results are doubtful; see the notes after them."], "whole_molecule": {"held_by": "no bond or hydrogen bond, going by distances", "shortest_distances_Å": {"its H to the face's Ti": 2.38}, "its_most_stretched_bond": "Ru–C, by 4%", "bader_charge_of_the_bound_molecule_e": -0.11, "binding_energy_eV": {"r²SCAN+rVV10": -1.24, "rev-vdW-DF2": -1.01, "optB88-vdW": -1.31, "spread": "0.30 eV (24%)"}, "vibrations": "calculated", "desorption": {"log10_rate_constant_per_second": {"r²SCAN+rVV10": [4.2, 8.7], "rev-vdW-DF2": [7.0, 9.2, 10.6], "optB88-vdW": [3.4, 6.2, 8.1]}}}, "fastest_reaction_by_r²SCAN+rVV10_at_250_C": {"equation": "Ru(PhEt)(Et-chd) → Ru(PhEt)* + Et-chd*", "doubts": ["Some of these results are doubtful; see the notes after them."], "sort": "scission of its Ru–Et-chd bond", "lengths_at_its_top_Å": {"Ru–C, parting": 2.12}, "bader_charge_of_the_gas's_atoms_at_its_end_e": -0.46, "vibrations": "calculated", "notes_on_the_results": {"doubts": ["Another proposed path, which might be lower, came to nothing in DFT.", "Its saddle is very loose, or another motion's.", "On its path the molecule comes near its periodic image, so the values include that contact.", "Its reaction energy is that of a lower form of the product, to which no way was calculated."]}}, "other_reactions": [{"equation": "Ru(PhEt)(Et-chd) → Ru(Et-chd)* + PhEt*", "notes_on_the_results": {"doubts": ["No path was found."]}}], "notes_on_the_results": {"doubts": ["The bound molecule comes within 2.4 Å of its periodic image, so its energy includes that contact.", "The lowest pose, at -1.90 eV in r²SCAN+rVV10, has one of the molecule's own bonds open. It isn't taken as the bound molecule, as a reaction's path opens such a bond on its way. That can be easy, and a molecule that settles in that pose is held more firmly, and may face higher barriers, than is given.", "No result was reached for scission of its Ru–PhEt bond, which might be fast."]}}, "Si₃N₄": {"cell": "1.16 nm², 105 atoms before the gas, 1×1 k-points and 510 eV", "doubts": ["Some of these results are doubtful; see the notes after them."], "whole_molecule": {"held_by": "no bond or hydrogen bond, going by distances", "shortest_distances_Å": {"its H to the face's Si": 2.91}, "bader_charge_of_the_bound_molecule_e": -0.02, "binding_energy_eV": {"r²SCAN+rVV10": -1.01, "rev-vdW-DF2": -0.88, "optB88-vdW": -1.17, "HSE06-D3(BJ)": -1.16, "ωB97M-V": -1.13, "spread": "0.29 eV (29%)"}, "vibrations": "calculated", "desorption": {"log10_rate_constant_per_second": {"r²SCAN+rVV10": [7.4, 9.5, 10.8], "rev-vdW-DF2": [8.9, 11.9], "optB88-vdW": [5.5, 7.9, 9.5], "HSE06-D3(BJ)": [5.7, 8.1, 9.7], "ωB97M-V": [8.3, 9.9]}}}, "fastest_reaction_by_r²SCAN+rVV10_at_250_C": {"equation": "Ru(PhEt)(Et-chd) → Ru(PhEt)* + Et-chd", "doubts": ["Its top is the highest structure on the lowest way through all that DFT's search calculated, and may be no true saddle.", "Some of these results are doubtful; see the notes after them."], "sort": "loss of its Et-chd to the gas", "lengths_at_its_top_Å": {"Ru–C, parting": 4.72, "Ru–N, forming": 2.32}, "desorption_barrier_of_the_by_product_eV": {"rev-vdW-DF2": 0.47, "optB88-vdW": 0.73, "HSE06-D3(BJ)": 0.61}, "vibrations": "calculated", "log10_prefactor_per_second_at_250_C": 15.1, "notes_on_the_results": {"doubts": ["An approximate top stands in for its transition state, so its rate is rough.", "The total spin changes on its way, and that crossing wasn't calculated."]}}, "other_reactions": [{"equation": "N–H* + Ru(PhEt)(Et-chd) → N–Ru(PhEt)(Et-chd·H)*", "doubts": ["Some of these results are doubtful; see the notes after them."], "notes_on_the_results": {"doubts": ["At 250 °C its product mostly falls back.", "Its path passes through a reacted state 0.4 eV below its product in r²SCAN+rVV10, in which the new bonds aren't yet those of the equation. The reaction may stop there, and that earlier step has no rate of its own here."]}}, {"equation": "N–H* + Ru(PhEt)(Et-chd) → N–Ru(Et-chd)(PhEt·H)*", "doubts": ["Some of these results are doubtful; see the notes after them."], "notes_on_the_results": {"doubts": ["At 250 °C its product mostly falls back.", "On its path the molecule comes near its periodic image, so the values include that contact."]}}], "notes_on_the_results": {"doubts": ["The bound molecule comes within 2.9 Å of its periodic image, so its energy includes that contact."]}}}, "inhibitor_on_the_clean_surfaces": {"TiN(100)": {"cell": "1.16 nm², 104 atoms before the gas, 3×3 k-points and 510 eV", "whole_molecule": {"held_by": "1 bond between its N and the face's Ti", "shortest_distances_Å": {"its N to the face's Ti": 2.37}, "bader_charge_of_the_bound_molecule_e": -0.05, "binding_energy_eV": {"r²SCAN+rVV10": -1.35, "rev-vdW-DF2": -1.16, "optB88-vdW": -1.31, "spread": "0.19 eV (14%)"}, "vibrations": "calculated", "desorption": {"log10_prefactor_per_second_at_250_C": 17.6, "log10_rate_constant_per_second": {"r²SCAN+rVV10": [2.8, 5.7, 7.6], "rev-vdW-DF2": [5.0, 7.5, 9.1], "optB88-vdW": [3.2, 6.0, 7.9], "spread": [2.2, 1.8, 1.5]}}}, "fastest_reaction_by_r²SCAN+rVV10_at_250_C": {"equation": "aniline → NHPh* + H*, by N–H scission, with the H going to the face's N", "doubts": ["Some of these results are doubtful; see the notes after them."], "sort": "scission of its N–H bond at the face's N", "lengths_at_its_top_Å": {"N–H, parting": 1.37, "H–N, forming": 1.25}, "bader_charge_of_the_gas's_atoms_at_its_end_e": -0.31, "vibrations": "calculated and estimated", "log10_prefactor_per_second_at_250_C": 12.7, "notes_on_the_results": {"doubts": ["By r²SCAN+rVV10 at 250 °C its H could return within a second, so its rate holds only if that H is carried off."]}}, "other_reactions": [{"equation": "aniline → C₆H₆N* + H*, by C–H scission, on the face's metal atoms", "doubts": ["Some of these results are doubtful; see the notes after them."], "notes_on_the_results": {"doubts": ["Its reaction energy is that of a lower form of the product, to which no way was calculated."]}}, {"equation": "aniline → C₆H₆N* + H*, by C–H scission, with the H going to the face's N", "notes_on_the_results": {"doubts": ["At 250 °C its product mostly falls back."]}}]}, "Si₃N₄": {"cell": "1.16 nm², 105 atoms before the gas, 1×1 k-points and 510 eV", "whole_molecule": {"held_by": "1 hydrogen bond between its H and the face's N", "shortest_distances_Å": {"its H to the face's N": 2.11}, "bader_charge_of_the_bound_molecule_e": -0.02, "binding_energy_eV": {"r²SCAN+rVV10": -0.89, "rev-vdW-DF2": -0.82, "optB88-vdW": -0.97, "HSE06-D3(BJ)": -0.98, "ωB97M-V": -0.91, "spread": "0.16 eV (18%)"}, "vibrations": "calculated", "desorption": {"log10_prefactor_per_second_at_250_C": 17.1, "log10_rate_constant_per_second": {"r²SCAN+rVV10": [7.8, 9.6, 10.8], "rev-vdW-DF2": [8.7, 10.3, 11.4], "optB88-vdW": [6.8, 10.1], "HSE06-D3(BJ)": [6.8, 10.1], "ωB97M-V": [7.6, 9.4]}}}, "fastest_reaction_by_r²SCAN+rVV10_at_250_C": {"equation": "aniline → NHPh* + H*, by N–H scission, opening one of the face's Si–N bonds", "sort": "scission of its N–H bond", "lengths_at_its_top_Å": {"N–H, parting": 1.36, "N–Si, parting": 1.89, "H–N, forming": 1.26, "N–Si, forming": 2.05}, "bader_charge_of_the_gas's_atoms_at_its_end_e": -0.46, "vibrations": "calculated", "log10_prefactor_per_second_at_250_C": 11.9}, "other_reactions": [{"equation": "NH₂* + aniline → NHPh* + NH₃", "r²SCAN+rVV10": {"reaction_energy_with_the_by_product_in_the_gas_eV": -0.27}}]}}, "inhibitor_layers": {"TiN(100)": {"form": "a layer of C₆H₆N from aniline, held by N–Ti bonds (aniline → C₆H₆N* + ½ H₂)", "doubts": ["Some of these results are doubtful; see the notes after them."], "molecules_in_the_cell": 8, "height_Å": 6.5, "bonds_to_the_face": {"N–Ti": {"for_each_molecule": 1.0, "mean_Å": 1.97}}, "share_of_the_face_hidden_from_above": 0.92, "widest_opening_from_above_Å": 0.9, "widest_opening_with_one_missing_Å": 2.0, "energy_of_adding_the_first_eV": {"r²SCAN+rVV10": -1.27, "rev-vdW-DF2": -0.99, "optB88-vdW": -1.19, "spread": "0.28 eV (22%)"}, "loss_by_H₂": {"equation": "C₆H₆N* + H₂ → aniline + H*", "note": "In r²SCAN+rVV10 its top is crossed far faster than this, and the rate is set by the escape of what leaves.", "reaction_energy_with_the_by_product_adsorbed_eV": {"r²SCAN+rVV10": -0.02, "rev-vdW-DF2": 0.06, "optB88-vdW": 0.09, "spread": "0.11 eV"}, "reaction_energy_with_the_by_product_in_the_gas_eV": {"r²SCAN+rVV10": 1.66, "rev-vdW-DF2": 1.6, "optB88-vdW": 1.86, "spread": "0.26 eV (16%)"}, "vibrations": "calculated", "log10_rate_per_molecule_per_second": {"r²SCAN+rVV10": [-11.3, -7.4, -4.8], "optB88-vdW": [-13.8, -9.4, -6.5]}}, "notes_on_the_results": {"doubts": ["The program warned of the cell with 4 molecules (density in vacuum).", "The program warned of the cell with 5 molecules (density in vacuum).", "The program warned of the cell with 6 molecules (density in vacuum).", "The program warned of the cell with 7 molecules (density in vacuum).", "The program warned of the cell with 8 molecules (density in vacuum).", "The program warned of the cell with 9 molecules (density in vacuum).", "The program warned of the layer with a hole (density in vacuum)."]}}, "Si₃N₄": {"no_layer": "No layer was built, since by r²SCAN+rVV10 the whole molecule leaves within a second even at 100 °C, and no reaction that was found would leave a lasting product within an hour at 1 kPa and up to 400 °C."}}, "precursor_on_a_full_layer": {"TiN(100)": {"cell": "1.78 nm², with 264 atoms in the slab and its layer, 2×2 k-points and a cutoff of 510 eV", "not_searched": ["The clean face's reaction Ru(PhEt)(Et-chd) → Ru(Et-chd)* + PhEt* wasn't searched here."], "whole_molecule": {"held_by": "no bond or hydrogen bond, going by distances", "shortest_distances_Å": {"its H to an inhibitor's H": 2.17}, "height_of_its_Ru_above_the_undisturbed_layer's_highest_heavy_atom_Å": 3.8, "bader_charge_of_the_bound_molecule_e": 0.01, "binding_energy_eV": {"r²SCAN+rVV10": -0.6, "rev-vdW-DF2": -0.52, "optB88-vdW": -0.77, "spread": "0.25 eV (42%)"}, "vibrations": "estimated", "desorption": {"log10_rate_constant_per_second": {"r²SCAN+rVV10": ["at once", "at once", "at once"], "rev-vdW-DF2": ["at once", "at once", "at once"], "optB88-vdW": [11.3, 12.8, "at once"]}}}}}, "precursor_on_a_layer_with_one_molecule_missing": {"TiN(100)": {"cell": "1.78 nm², with 251 atoms in the slab and its layer, 2×2 k-points and a cutoff of 510 eV", "not_searched": ["The clean face's reaction Ru(PhEt)(Et-chd) → Ru(Et-chd)* + PhEt* wasn't searched here."], "whole_molecule": {"held_by": "no bond or hydrogen bond, going by distances", "shortest_distances_Å": {"its H to an inhibitor's H": 2.28}, "height_of_its_Ru_above_the_undisturbed_layer's_highest_heavy_atom_Å": 2.3, "bader_charge_of_the_bound_molecule_e": 0.01, "binding_energy_eV": {"r²SCAN+rVV10": -0.86, "rev-vdW-DF2": -0.76, "optB88-vdW": -1.11, "spread": "0.35 eV (41%)"}, "vibrations": "estimated", "desorption": {"log10_prefactor_per_second_at_250_C": 19.1, "log10_rate_constant_per_second": {"r²SCAN+rVV10": [10.2, 11.9], "rev-vdW-DF2": [11.4, 12.9, "at once"], "optB88-vdW": [7.2, 9.5, 11.0]}}}}}, "comparison": {"about": "These are calculated steps on ideal slabs, and no forecast of whether or where a film grows, even where the methods agree. A rule that we built on such steps called 22 of 50 published cases of selective deposition rightly (44%), where always saying “no selectivity” gets 25. What follows comes from the same states as the rates above. The precursor's uptake is how often an empty site gains it for at least a second. Where the bound molecule stays that long, every collision is assumed to count, less any that a calculated saddle before that state turns back. Otherwise it's the collisions times the chance of its likeliest reaction that leaves its central atom there. It has a range where a product can fall back or carry that atom off, or where the whole molecule, if it ignored its neighbours, would fill most sites but leaves within a second, as the further step that uses that state up takes a second or no time. Where r²SCAN+rVV10 has a by-product leave within that second, its calculated exit is the further step, and gives no range. By our own criterion the inhibitor stays where a lone molecule takes the layer's form within 100 s at 100 Pa, and then can't return to the gas within a second. A form that loses an H to a metal, or an acidic one to a bare metallic nitride's N or a metal's adsorbed O (whose hop to the metal is assumed), stays instead unless it's over 0.2 eV uphill in free energy, with that H adsorbed or gone as H₂ at 0.1 Pa, and always where we lack the H's energy. The layer is then taken to be complete, unless heat removes one of its molecules, or takes one over the top of a scission on a metal (other than a β hydrogen's), within a second, which may only thin it, and the precursor then has no rate. Nor has it where a form that wouldn't last crosses such a top, or loses one of two fragments other than H, sooner than it returns to the gas. Otherwise, where no form stays the surface is taken to be clean, though a few molecules may still break there, and where only another form does, whose layer wasn't calculated, the precursor has no rate. A layer is full by our own cut-off on what a further molecule gains, and a missing molecule's site is as it was before the inhibitor came. Further bonds, cross-links and reactions of a molecule's leftover ligands are left out, and only a few sorts of loss were searched. A form that has given off a by-product is assumed not to return, though on a hydroxylated oxide it might, by taking a neighbouring OH's proton.", "the_inhibitor's_fate": {"TiN(100)": {"note": "These leave out its decomposition, which has no calculated rate.", "r²SCAN+rVV10": ["stays unless it decomposes", "stays unless it decomposes", "stays unless it decomposes"], "rev-vdW-DF2": ["stays unless it decomposes", "stays unless it decomposes", "stays unless it decomposes"], "optB88-vdW": ["stays unless it decomposes", "stays unless it decomposes", "stays unless it decomposes"]}, "Si₃N₄": {"r²SCAN+rVV10": ["reacts too slowly to stay", "reacts too slowly to stay", "reacts too slowly to stay"], "rev-vdW-DF2": ["reacts too slowly to stay", "reacts too slowly to stay", "reacts too slowly to stay"], "optB88-vdW": ["reacts too slowly to stay", "reacts too slowly to stay", "reacts too slowly to stay"], "HSE06-D3(BJ)": ["reacts too slowly to stay", "reacts too slowly to stay", "reacts too slowly to stay"], "ωB97M-V": ["reacts too slowly to stay", "reacts too slowly to stay", "reacts too slowly to stay"]}}, "log10_of_the_precursor's_uptake_on_TiN(100)_over_that_on_Si₃N₄": {"without the inhibitor": {"r²SCAN+rVV10": ["8.6 to 10.9", 7.9, 6.2], "rev-vdW-DF2": ["5.5 to 11.6", "4.7 to 8.9", "4.2 to 7.2"], "optB88-vdW": ["5.9 to 18.2", "5.0 to 8.8", "4.4 to 6.5"], "spread": [7.3, 3.2, 2.0]}}, "at_250_C": {"the inhibitor": "By r²SCAN+rVV10, on TiN(100) the inhibitor stays unless it decomposes, and on Si₃N₄ it reacts too slowly to stay. On TiN(100) the layer's form lasts only if the H that it loses is carried off. On TiN(100) no rate is given for the layer's loss by heat.", "without the inhibitor": "By r²SCAN+rVV10, on TiN(100) the precursor is taken up by reacting (Ru(PhEt)(Et-chd) → Ru(PhEt)* + Et-chd*), at about 10^-3 s⁻¹. On TiN(100) that reaction may have an easier way than the one that is given, so the rate may be too low. On TiN(100) a reaction whose path wasn't found could be faster. On Si₃N₄ the precursor is taken up by reacting (Ru(PhEt)(Et-chd) → Ru(PhEt)* + Et-chd), at under 10^-10 s⁻¹. On Si₃N₄ the top is approximate, so the rate is rough. On Si₃N₄ that reaction may have an easier way than the one that is given, so the rate may be too low. Its calculated uptake is at least tenfold faster on TiN(100) by all 3 methods. It's under 10^-4 s⁻¹ on both by rev-vdW-DF2."}}, "run_times": {"about": "Measured hours of all the calculations that this pair draws on, most of which other records share. A card is a GPU.", "programs": ["dft", "dft", "PET-MAD-S 1.6.0", "simple-dftd3 1.7"], "r²SCAN+rVV10": {"core_hours": 1863.69, "card_hours": 2.1}, "rev-vdW-DF2": {"core_hours": 191.73}, "optB88-vdW": {"core_hours": 182.72}, "HSE06-D3(BJ)": {"core_hours": 0.1, "card_hours": 0.16}, "ωB97M-V": {"core_hours": 0.26, "card_hours": 0.26}, "searches, and other runs": {"core_hours": 783.86, "card_hours": 0.26}}}